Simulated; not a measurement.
{"formula": "Ba2BiAlO6", "space_group": "Fm-3m", "property": "effective masses", "method": {"name": "r²SCAN without spin–orbit coupling or phonons, as the bare bands' conductivity masses, averaged over each edge's carriers at 300 K", "program": "The DFT code and BoltzTraP2 26.3.1"}, "notes": ["The distance to the next band is the least at one k-point, among the states within 0.1 eV of the edge.", "Spin–orbit coupling on its heavy atoms can change the masses markedly."], "caution": "Some of these results are doubtful; see the notes after them.", "values": {"electron_mass_mₑ": 0.15, "electron_density_of_states_mass_mₑ": 0.14, "effective_density_of_conduction_states_at_300_K_per_cm3": 1.3e+18, "conduction_bottom_at": "Γ", "distance_to_the_next_conduction_band_eV": "over 5", "hole_mass_mₑ": 1.9, "hole_density_of_states_mass_mₑ": 6.3, "effective_density_of_valence_states_at_300_K_per_cm3": 4e+20, "valence_top_at": "Γ", "distance_to_the_next_valence_band_eV": 0.0}, "structure": {"cell": {"a": 8.128}, "sites": [["Ba", "8c", 0.25, 0.25, 0.25], ["Bi", "4a", 0, 0, 0], ["Al", "4b", 0.5, 0.5, 0.5], ["O", "24e", 0.2597, 0, 0]], "relaxed_in": "r²SCAN", "starting_structure": "a calculated one from the Alexandria database"}, "ground_state": {"method": "r²SCAN", "program": "dft", "energy_above_hull_meV_per_atom": 27, "magnetic_order": "none"}, "notes_on_the_results": {"notes": ["Electrons, whose edge lies at Γ: 0.15 mₑ in all directions. Their density-of-states mass, with all bands and valleys, is 0.14 mₑ. At the edge's own wavevector, the next band lies 5.34 eV higher. Among the states within 0.1 eV of the edge, that vertical distance falls to about 5.27 eV.", "Three bands meet at the valence top.", "The gap of these bands, 0.27 eV, is well under HSE06's with spin–orbit coupling, 1.23, so a light band's mass is probably too light.", "The remaining notes are on the crystal's structure and ground state.", "In r²SCAN, a gap as narrow as this crystal's is often half the real one, or less."], "on_the_method": {"known_error": "These bands' gap is far from HSE06's, which our tests don't cover, and a light band's mass can then be off by a factor of two or more."}}, "run_times": {"this_property": ["r²SCAN single point with band energies, 4 runs (10 atoms, 6×6×6 k-mesh): from 6 s (bands at 21 k-points) to 17 s (bands at 135 k-points) on 4 vCPUs (AMD EPYC), summing to 44 s.", "r²SCAN single point with band energies, 2 runs (10 atoms, 6×6×6 k-mesh, bands at 320 k-points): 8 to 14 s each on 16 vCPUs (AMD EPYC).", "BoltzTraP2, band interpolation and Boltzmann transport (10 atoms, 7 bands, 257 irreducible k-points): 16 s on 4 vCPUs (Intel Xeon).", "Together these used 9.9 vCPU-minutes."]}}